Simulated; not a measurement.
{"formula": "Sc2MgPd2", "space_group": "P4/mbm", "property": "Bader charges", "method": {"name": "r²SCAN, with Bader's analysis of the density", "program": "our DFT code", "known_error": "In our tests on over 100 crystals, our DFT code's and VASP's mean charges of an element differed by 0.01 e in the median, and by about 0.3 e at most, in perchlorates, where our DFT code's match a calculation with all the electrons."}, "notes": ["A Bader charge is not an oxidation state: in a salt it's usually smaller, and in an alloy it also counts how the atoms share the space.", "Our own script averages the atoms' charges, and gives any maximum of the density on a bond between two like atoms of a non-metal or metalloid to those atoms.", "Electrons between the atoms, as in an electride, count as an atom's unless the density has a maximum there."], "values": {"mean_charges_e": {"Sc": 1.56, "Mg": 1.26, "Pd": -2.19}, "mean_basin_volumes_Å3": {"Sc": 11.7, "Mg": 9.7, "Pd": 31.3}}, "structure": {"cell": {"a": 7.503, "c": 3.401}, "sites": [["Sc", "4g", 0.162, 0.662, 0], ["Mg", "2b", 0, 0, 0.5], ["Pd", "4h", 0.3643, 0.8643, 0.5]], "relaxed_in": "r²SCAN", "starting_structure": "a calculated one, made by putting other elements into a structure from the Materials Project or the Crystallography Open Database and relaxing it with the learned potential PET-OMat"}, "ground_state": {"method": "r²SCAN", "program": "our DFT code", "energy_above_hull_meV_per_atom": 0, "magnetic_order": "none"}, "run_times": {"this_property": ["Our DFT code, r²SCAN single point with Bader charges (10 atoms, 450 k-points): 21 s on 4 vCPUs (AMD EPYC)."]}}